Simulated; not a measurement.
{"formula": "KCoNpS3", "space_group": "P2_1/m", "property": "Bader charges", "method": {"name": "r²SCAN, with Bader's analysis of the density", "program": "our DFT code", "known_error": "In our tests on over 100 crystals, our DFT code's and VASP's mean charges of an element differed by 0.01 e in the median, and by about 0.3 e at most, in perchlorates, where our DFT code's match a calculation with all the electrons."}, "notes": ["Sites are numbered by element in the order of the structure's list, and are given only where an element's atoms differ by 0.05 e or more.", "A Bader charge is not an oxidation state: in a salt it's usually smaller, and in an alloy it also counts how the atoms share the space.", "Our own script averages the atoms' charges, and gives any maximum of the density on a bond between two like atoms of a non-metal or metalloid to those atoms.", "Electrons between the atoms, as in an electride, count as an atom's unless the density has a maximum there.", "The values leave out spin–orbit coupling.", "The remaining notes are on the crystal's structure and ground state.", "A partly filled 5f shell has several states in r²SCAN, and a calculation can end in one that is up to 0.1 eV per atom above the lowest, with another gap and another ranking of the magnetic orders.", "The ground state's moments on neptunium are the spins alone, without the orbital moments that spin–orbit coupling brings. The real moments on neptunium, and their order, may be quite different, or they may vanish.", "r²SCAN puts the filled 5f levels of neptunium too high and the empty ones too low, which can close a gap.", "The ground state's two gaps alone don't show whether spin–orbit coupling has inverted the bands.", "r²SCAN can give a metal moments that are too large, or that the real one lacks, and can choose the wrong order."], "caution": "The crystal's structure or ground state is in some doubt; see the notes after the results.", "values": {"mean_charges_e": {"K": 0.84, "Co": 0.66, "Np": 1.96, "S": -1.15}, "charges_of_unlike_sites_e": {"S1": -1.18, "S2": -1.21, "S3": -1.07}, "mean_basin_volumes_Å3": {"K": 21.3, "Co": 12.9, "Np": 19.5, "S": 30.7}}, "structure": {"cell": {"a": 8.773, "b": 3.988, "c": 9.067, "beta": 107.54}, "sites": [["K", "2e", 0.1956, 0.25, 0.2284], ["Co", "2e", 0.0854, 0.25, 0.5789], ["Np", "2e", 0.6788, 0.25, 0.1633], ["S", "2e", 0.1159, 0.25, 0.8472], ["S", "2e", 0.5431, 0.25, 0.8461], ["S", "2e", 0.8043, 0.25, 0.4761]], "relaxed_in": "r²SCAN", "starting_structure": "a calculated one from the Alexandria database"}, "ground_state": {"method": "r²SCAN", "program": "our DFT code", "energy_above_hull_meV_per_atom": 32, "magnetic_order": "antiferromagnetic", "kind_of_order_is_decided_in_this_method": false}, "notes_on_the_results": {"notes": ["The basins leave out 4% of the cell, where the density is under 0.001 electrons per bohr³.", "The remaining notes are on the crystal's structure and ground state.", "The magnetic order is undecided, since the lowest states are too close to rank with confidence.", "The ground state's bands, in r²SCAN, touch or overlap only slightly, and that functional can close a real gap."]}, "run_times": {"this_property": ["Our DFT code, r²SCAN single point with Bader charges (24 atoms, 160 k-points, spin-polarised): 3.0 min on 16 vCPUs (Intel Xeon)."]}}